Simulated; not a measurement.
{"formula": "Ba6Pt2CuBr3", "space_group": "C2/m", "property": "electric field gradients and quadrupole couplings", "method": {"name": "r²SCAN+rVV10", "program": "dft", "known_error": "In our tests on 74 crystals, 83 quadrupole couplings of various elements lay typically 10% from the measured ones, and within 25% four times in five, though small ones can be far off."}, "notes": ["The gradients are for atoms at rest. Vzz is the tensor's principal value of largest size. A coupling is the size of eQVzz/h, for the isotope's tabulated quadrupole moment Q (Stone, IAEA, INDC(NDS)-0833, 2021). A site's number counts its element's sites in the structure's order.", "Spin–orbit coupling is left out, which can move the gradients at and beside Pt. In our tests it moved some heavy elements' by next to nothing, and Bi's in Bi₂Se₃ by over half."], "caution": "Some of these results are doubtful; see the notes after them.", "values": {"sites": {"Ba1": {"Vzz_1e21_V_per_m2": -3.87, "asymmetry": 0.35, "isotope": "137Ba", "quadrupole_coupling_size_MHz": 22.1, "highest_NQR_line_MHz": 11.3}, "Ba2": {"Vzz_1e21_V_per_m2": -3.78, "asymmetry": 0.33, "isotope": "137Ba", "quadrupole_coupling_size_MHz": 21.6, "highest_NQR_line_MHz": 11.0}, "Pt": {"Vzz_1e21_V_per_m2": null}, "Cu": {"Vzz_1e21_V_per_m2": -2.13, "asymmetry": 0.07, "Vzz_axis": "at 56° to its shortest bond (to Ba)", "isotope": "63Cu", "quadrupole_coupling_size_MHz": 11.3, "highest_NQR_line_MHz": 5.66}, "Br1": {"Vzz_1e21_V_per_m2": -0.8, "asymmetry": 0.52, "isotope": "79Br", "quadrupole_coupling_size_MHz": 5.99, "highest_NQR_line_MHz": 3.13}, "Br2": {"Vzz_1e21_V_per_m2": 0.54, "asymmetry": 0.66, "isotope": "79Br", "quadrupole_coupling_size_MHz": 4.05, "highest_NQR_line_MHz": 2.16}}}, "structure": {"cell": {"a": 7.763, "b": 13.45, "c": 8.625, "beta": 107.48}, "sites": [["Ba", "4i", 0.2705, 0, 0.7838], ["Ba", "8j", 0.2436, 0.1714, 0.2168], ["Pt", "4g", 0, 0.3332, 0], ["Cu", "2a", 0, 0, 0], ["Br", "2d", 0, 0.5, 0.5], ["Br", "4h", 0, 0.1652, 0.5]], "relaxed_in": "r²SCAN+rVV10", "starting_structure": "a calculated one from the Alexandria database"}, "ground_state": {"method": "r²SCAN+rVV10", "program": "dft", "energy_above_hull_meV_per_atom": 35, "magnetic_order": "none"}, "notes_on_the_results": {"notes": ["In 10²¹ V/m², Vzz comes out as −6.66 (asymmetry 0.03) at Pt. That isn't given as a value, since it's what is left of large parts that cancel, on which our codes have disagreed.", "At Cu, a coarser mesh of k-points changes the gradient by 14%.", "By Löwdin's projections, Cu's d orbitals hold 9.79 electrons, and dxy + dx²−y² − (dxz + dyz)/2 − dz² is 0.00, with z along the axis of Vzz. These counts move charge from anions to cations, so they compare only between sites with like neighbours, and to about 0.03 electron. A positive imbalance makes Vzz more positive, but uneven p orbitals, which aren't counted, often outweigh it.", "At Ba1, Ba2, Br1 and Br2, a coarser mesh of k-points may change the gradient by up to a quarter, or by 0.04 × 10²¹ V/m² where it is small."]}, "run_times": {"this_property": ["r²SCAN+rVV10 single point with electric field gradients, 2 runs (12 atoms): 34 s (245 k-points) and 44 s (448 k-points) on 16 vCPUs (Intel Xeon).", "r²SCAN+rVV10 single point (12 atoms, 245 k-points): 44 s on 16 vCPUs (Intel Xeon).", "Together these used 33 vCPU-minutes."]}}